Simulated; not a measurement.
{"title": "Selective deposition: the packing of a layer of aniline on a disordered RuO₂ layer on Ru(0001), with 3.8 OH per nm² (a model of ruthenium's native oxide)", "series": [{"series": "Selective deposition: a layer of aniline on each surface", "what_changes": "the surface"}, {"series": "Selective deposition: a layer of each inhibitor on a disordered RuO₂ layer on Ru(0001), with 3.8 OH per nm² (a model of ruthenium's native oxide)", "what_changes": "the inhibitor"}], "layer": "a layer of C₆H₆N from aniline, held by N–Ru bonds, in place of some of the face's OH", "equation": "aniline + OH* → C₆H₆N* + H₂O", "notation": "A star marks what is bound to the surface.", "method": {"slab": "The slab has 3 atomic layers of the metal, of which the lowest is held at the bulk's places, under 16 formula units of RuO₂ that a learned potential cooled from 1400 K. r²SCAN+rVV10 chose the places of three split water molecules, and then relaxed shaken forms and the potential's annealed ones, until 60 further shakes gained under 0.02 eV. For this record DFT relaxed all but the 25 held atoms of the slab's 132 (Ru₉₁H₆O₃₅), in a periodic cell of 13.49 by 13.49 Å at 120° (1.57 nm²) that is 30 Å high.", "dft": "Plane-wave PAW DFT, with a cutoff of 540 eV (around which the plane waves fade out), the single k-point (0.25, 0.25), Gaussian smearing of 0.2 eV and a dipole correction. Each gas is one molecule in a box, at the same cutoff. Structures were converged on r²SCAN+rVV10's own forces, nearly always to 0.04 eV/Å, and to 0.1 unless a doubt says otherwise, by our optimiser, in which a learned potential only chooses the next point. Each energy is then a single point with a search for lower electronic states, magnetic ones included. The values in optB88-vdW, rev-vdW-DF2 and RPBE are such single points on r²SCAN+rVV10's structures, and not those methods' own minima or saddles. RPBE has no dispersion term, so can put a state that dispersion binds, as it does a large adsorbed molecule, far too high.", "form": "Its form is the product of a first reaction on the clean face: condensation of its N–H with the face's O–H group. Our rule on r²SCAN+rVV10's rates picked it as the likeliest to last, of the forms that were calculated.", "search": "Molecules were added one at a time, from 474 starts in all, which the potential PET-MAD (PET-MAD-S 1.6, learned from r²SCAN without spin), with D3(BJ) added, relaxed and ranked. In that search each took the lowest site that was left, and the earlier ones kept theirs, though DFT may have preferred other sites at each coverage. The best were also annealed from 450 K with a second learned potential. At each listed coverage DFT took a few steps from the best few of each search, and relaxed the lowest. A lower packing may exist.", "warnings": "The optimiser's points go through the program's interface for dynamics, which can warn of a trajectory's energy whenever the search jumps to an unrelated structure. A real change of electronic state at a given structure shows against its single point, and is then listed as a doubt."}, "known_errors": ["This method's transition states missed our check against measurements: r²SCAN+rVV10 put 18 of 19, mostly of small molecules on silicon and metals, lower against the gas than experiments do, and was off by 0.38 eV on average (76% of their mean size, or 3.7 decades in a rate at 250 °C), and rev-vdW-DF2 by 0.30 eV (59%). A second check judged r²SCAN+rVV10's mean errors by pass marks that we fixed beforehand. Its measurements are mostly of small molecules, and its desorptions mostly of weakly bound ones, near 200 K. The 55 free-energy barriers to desorption from metals were 22% off, mostly too high, which passes, but is no better than guessing one value for all (rev-vdW-DF2 was 30% off, mostly too low, and misses). Without Au and Ag r²SCAN+rVV10's error is 32%, which would miss. The 31 on bare oxides and graphite were 18% off, which passes (rev-vdW-DF2 was 29% off, and misses). The 20 prefactors of desorption were 1.5 decades off, mostly too high, which only just passes, but is no better than guessing one value for all. The 16 free-energy barriers to a first reaction on metals were 26% off, mostly too low, which misses (rev-vdW-DF2 was 26% off, mostly too low, and misses). The 14 free-energy barriers to a layer's decomposition on metals were 51% off, mostly too high, which misses, and is no better than guessing one value for all (rev-vdW-DF2 was 50% off, and misses). The worst was four times too high, in a perfect layer that left its fragments no free site, and 3 more layers gave no value. The 10 chances that a precursor reacts at a collision were 4.2 decades off, too high in 8, which misses, and is no better than guessing one value for all (rev-vdW-DF2 was 4.0 decades off, too high in 8, and misses). About half of those references are our estimates from the dose that saturates a face, whereas the calculation is for its best site. The 12 chances that H₂ or CH₄ reacts at a collision with a metal were 1.6 decades off, too high in 12, which passes (rev-vdW-DF2 was 1.0 decades off, too high in 10, and passes). The 43 full layers' densities were 27% off, which misses. On metals the outcome was right for 42 of 43 molecules that react on heating, and 18 of 27 that leave whole, which misses. Another 5 of its slowest cases hadn't ended. No rate was checked for a precursor of Mo, Ru or Hf, on a native oxide, or for any precursor on a layer.", "Of 30 random early layers that were searched again, twice as hard and from another seed, 28 (nine on conductors) were compared in r²SCAN+rVV10, as the other two had since been given another form. The full layer's count changed in 10 (36%), by one molecule in seven and by two in three, so its density is rough. At the same coverage the mean energy of adding moved by 0.05 eV on average (4% of its mean size), either way. The first molecule's moved by over 0.1 eV in five, and by 0.69 eV (32%) at most.", "This is one patch of 1.6 nm², whose sites differ from each other and from other patches', and it has many forms of much the same energy. Its thickness and oxygen content were set, and not calculated. In r²SCAN+rVV10 some of its Ru have weak moments, which weren't checked against a measurement.", "Every molecule takes one form, that of the first on the clean face, and counts only if it lies about as close to the face as that. Later reactions, such as further bonds to the face or cross-links, are left out, as are the barriers to adding each molecule. The cell holds a whole number of molecules, so the density comes in steps of 0.63 per nm². A real layer has disorder and gaps that so small a cell can't show.", "Energies are electronic ones, extrapolated to no smearing, with no zero-point, thermal or entropy terms and no spin–orbit coupling. They hold for this slab and coverage, and the slab's size wasn't varied for this case.", "These are calculated steps on ideal slabs, and no forecast of whether or where a film grows, even where the methods agree. A rule that we built on such steps called 22 of 50 published cases of selective deposition rightly (44%), where always saying “no selectivity” gets 25."], "doubts": ["Some of these results are doubtful; see the notes after them."], "coverages": {"about": "An energy of adding is the equation's, for each molecule that was added since the row before, and is negative where that is favourable. Heights are those of each molecule's top atom above the clean face's four highest heavy atoms. The hidden share and the widest opening (a circle's diameter) are of the molecules' van der Waals spheres, seen from straight above. The spacing is the mean distance to the nearest molecule's foot. Charges are Bader's, for each molecule's largest fragment. All but the energies are r²SCAN+rVV10's.", "in_order": [{"molecules": 0, "per_nm2": 0.0, "protons_on_the_face": {"O–H": 6}, "dipole_e_Å": -0.24, "cell's_moment_muB": 3.8, "work_function_eV": 5.54}, {"molecules": 1, "per_nm2": 0.6, "energy_of_adding_eV": {"r²SCAN+rVV10": -0.81, "rev-vdW-DF2": -0.76, "optB88-vdW": -0.82, "RPBE": -0.23}, "bonds_to_the_face": {"N–Ru": {"for_each_molecule": 2.0, "mean_Å": 2.08}}, "heights_Å": [5.0], "spacing_Å": 13.5, "hidden_share": 0.13, "widest_opening_Å": 10.3, "charge_e": -0.18, "protons_on_the_face": {"O–H": 5}, "dipole_e_Å": 0.07, "cell's_moment_muB": 4.0, "work_function_eV": 5.19}, {"molecules": 2, "per_nm2": 1.3, "bonds_to_the_face": {"N–Ru": {"for_each_molecule": 2.0, "mean_Å": 2.1}}, "heights_Å": [2.8, 5.0], "spacing_Å": 5.5, "hidden_share": 0.35, "widest_opening_Å": 7.7, "charge_e": -0.2, "protons_on_the_face": {"O–H": 4}, "dipole_e_Å": 0.25, "cell's_moment_muB": 3.1, "work_function_eV": 4.99}, {"molecules": 3, "per_nm2": 1.9, "bonds_to_the_face": {"N–Ru": {"for_each_molecule": 2.0, "mean_Å": 2.12}}, "hydrogen_bonds": {"its N–H to the face's O": {"for_each_molecule": 0.3, "mean_Å": 2.27}}, "heights_Å": [2.9, 3.8, 4.9], "spacing_Å": 5.1, "hidden_share": 0.51, "widest_opening_Å": 6.5, "charge_e": -0.21, "protons_on_the_face": {"O–H": 3}, "dipole_e_Å": 0.47, "cell's_moment_muB": 2.8, "work_function_eV": 4.73}, {"molecules": 4, "per_nm2": 2.5, "bonds_to_the_face": {"N–Ru": {"for_each_molecule": 1.8, "mean_Å": 2.09}}, "hydrogen_bonds": {"its N–H to the face's O": {"for_each_molecule": 0.2, "mean_Å": 2.24}}, "heights_Å": [3.0, 3.7, 5.0, 6.0], "spacing_Å": 3.5, "hidden_share": 0.59, "widest_opening_Å": 5.4, "charge_e": -0.2, "protons_on_the_face": {"O–H": 2}, "dipole_e_Å": 0.81, "cell's_moment_muB": 3.2, "work_function_eV": 4.34}, {"molecules": 5, "per_nm2": 3.2, "bonds_to_the_face": {"N–Ru": {"for_each_molecule": 1.8, "mean_Å": 2.09}}, "hydrogen_bonds": {"its N–H to the face's O": {"for_each_molecule": 0.6, "mean_Å": 2.12}}, "heights_Å": [2.8, 4.0, 4.4, 5.0, 5.9], "spacing_Å": 3.3, "hidden_share": 0.73, "widest_opening_Å": 4.2, "charge_e": -0.2, "protons_on_the_face": {"O–H": 1}, "dipole_e_Å": 0.9, "cell's_moment_muB": 2.5, "work_function_eV": 4.23}, {"molecules": 6, "per_nm2": 3.8, "is": "the full layer", "bonds_to_the_face": {"N–Ru": {"for_each_molecule": 1.8, "mean_Å": 2.09}}, "hydrogen_bonds": {"its N–H to the face's O": {"for_each_molecule": 0.3, "mean_Å": 2.11}}, "heights_Å": [3.4, 4.0, 4.6, 4.8, 4.9, 5.5], "spacing_Å": 3.1, "hidden_share": 0.87, "widest_opening_Å": 1.6, "charge_e": -0.21, "dipole_e_Å": 1.06, "cell's_moment_muB": 3.4, "work_function_eV": 4.06}]}, "full_layer": {"criterion": "By our own criterion the layer is full once further molecules would each gain over 0.6 eV less than the first, on average. That is, roughly and within bounds of our own, how much more weakly a molecule could bind and still be taken up and stay at 200 °C.", "molecules": 6, "per_nm2": 3.8, "beyond": "The search saw no open site left of the sort that this form needs.", "count_by_each_method_among_the_listed_coverages": {"r²SCAN+rVV10": 6, "rev-vdW-DF2": 6, "optB88-vdW": 6, "RPBE": 4}}, "values": [{"quantity": "the energy of adding the first molecule", "eV": {"r²SCAN+rVV10": -0.81, "rev-vdW-DF2": -0.76, "optB88-vdW": -0.82, "RPBE": -0.23}, "agreement": "The slab's 3 methods with dispersion agree on the sign, and span 0.06 eV, or 7% of r²SCAN+rVV10's value. RPBE, without dispersion, has the same sign as r²SCAN+rVV10."}, {"quantity": "the mean energy of adding a molecule, up to the full layer", "eV": {"r²SCAN+rVV10": -0.64, "rev-vdW-DF2": -0.61, "optB88-vdW": -0.73, "RPBE": 0.27}, "agreement": "The slab's 3 methods with dispersion agree on the sign, and span 0.12 eV, or 19% of r²SCAN+rVV10's value. RPBE, without dispersion, has the opposite sign to r²SCAN+rVV10."}], "notes": ["optB88-vdW's values are less sure, since the program warned of the cell with 5 molecules and the cell with 6 molecules (unconfirmed state).", "In optB88-vdW the atoms' moments differ much from r²SCAN+rVV10's in the clean slab, the cell with 1 molecule, the cell with 2 molecules, the cell with 3 molecules, the cell with 4 molecules, the cell with 5 molecules, the cell with 6 molecules and the layer with a hole.", "rev-vdW-DF2's values are less sure, since the program warned of the cell with 5 molecules (unconfirmed state).", "In rev-vdW-DF2 the atoms' moments differ much from r²SCAN+rVV10's in the clean slab, the cell with 1 molecule, the cell with 2 molecules, the cell with 3 molecules, the cell with 4 molecules, the cell with 5 molecules, the cell with 6 molecules and the layer with a hole.", "RPBE's values are less sure, since the program warned of the cell with 6 molecules (unconfirmed state).", "In RPBE the atoms' moments differ much from r²SCAN+rVV10's in the clean slab, the cell with 1 molecule, the cell with 2 molecules, the cell with 3 molecules, the cell with 4 molecules, the cell with 5 molecules, the cell with 6 molecules and the layer with a hole."], "structure": {"about": "The full layer as r²SCAN+rVV10 relaxed it, in Å, without the hydrogens on carbon. The vacuum lies along +z.", "cell_in_the_plane": [[13.49, 0.0], [-6.74, 11.68]], "molecules": ["N 2.26 4.81 14.59; C 1.78 4.81 15.91; C 2.15 3.76 16.76; C 1.63 3.66 18.04; C 0.73 4.62 18.49; C 0.37 5.68 17.66; C 0.90 5.78 16.38; H 3.02 4.13 14.51", "N -1.51 2.34 16.05; C -2.27 3.02 16.96; C -2.29 2.55 18.30; C -3.06 3.18 19.25; C -3.83 4.29 18.91; C -3.79 4.78 17.60; C -3.01 4.17 16.64; H -0.92 1.65 16.51", "N -2.53 11.28 14.02; C -2.71 10.43 15.13; C -1.87 10.57 16.24; C -1.91 9.64 17.27; C -2.81 8.58 17.23; C -3.69 8.47 16.16; C -3.65 9.39 15.12; H -2.15 12.18 14.31", "N 7.49 1.79 14.09; C 7.24 1.73 15.48; C 7.91 0.73 16.20; C 7.76 0.65 17.58; C 6.93 1.54 18.25; C 6.26 2.53 17.54; C 6.43 2.64 16.16; H 7.71 0.84 13.78", "N 4.28 7.02 14.37; C 4.13 7.12 15.78; C 3.35 8.15 16.31; C 3.17 8.27 17.68; C 3.77 7.35 18.54; C 4.54 6.32 18.01; C 4.73 6.21 16.64; H 4.39 7.96 13.98", "N 5.84 11.79 14.41; C 6.63 11.40 15.50; C 6.24 10.33 16.31; C 6.96 10.01 17.45; C 8.08 10.77 17.80; C 8.48 11.82 16.98; C 7.78 12.14 15.83; H 4.97 11.26 14.41"], "atoms_of_the_face_that_they_are_bonded_to": "Ru -0.94 10.48 12.72; Ru -3.89 11.55 12.45; Ru 9.12 2.95 13.56; Ru 6.48 11.45 12.39; Ru 5.70 5.90 13.34; Ru 2.60 6.41 13.26; Ru 0.86 4.48 13.12; Ru 11.98 2.11 14.14; Ru 6.66 2.74 12.45"}, "notes_on_the_results": {"doubts": ["Its first molecule's energy is -0.81 eV in r²SCAN+rVV10, where the separate calculation of its reactions on the clean face gave -0.07, at another site or in another pose or cell.", "The layer with a hole lies 0.3 eV above the best packing of as many molecules, and one of its face's atoms is 1.0 Å from its place on the clean face. So the hole may be more reactive than a site that was never filled.", "The program warned of the cell with 5 molecules (changed spin)."]}, "run_times": ["search for a layer's packing with the learned potential PET-MAD and D3(BJ), 7 runs (145 to 223 atoms): 5 to 972 s each on 32 vCPUs (AMD EPYC, Intel Xeon).", "r²SCAN+rVV10 relaxation, with the learned potential PET-MAD choosing the steps, 2 runs (132 atoms): 1,565 to 1,901 s each on 16 vCPUs (AMD EPYC).", "r²SCAN+rVV10 single point, with a search for lower electronic states, 9 runs (132 to 198 atoms): 1,459 to 5,045 s each on 16 vCPUs (AMD EPYC, Intel Xeon).", "anneals by molecular dynamics, and relaxations with a learned potential, and not DFT, 6 runs (143 to 198 atoms): 136 to 248 s each on one shared H100.", "a run of the DFT code that needed more memory, 28 runs (143 to 198 atoms): 1,272 to 3,709 s each on 16 vCPUs (AMD EPYC, Intel Xeon).", "r²SCAN+rVV10 start of a relaxation, with the learned potential PET-MAD choosing the steps, 27 runs (143 to 198 atoms): 818 to 4,613 s each on 32 vCPUs (AMD EPYC, Intel Xeon).", "r²SCAN+rVV10 start of a relaxation, with the learned potential PET-MAD choosing the steps, 3 runs (143 to 154 atoms): 2,126 to 2,678 s each on 16 vCPUs (AMD EPYC).", "r²SCAN+rVV10 relaxation of a molecule in the DFT code, with the learned potential PET-MAD choosing the steps, 2 runs (3 to 14 atoms): 20 to 34 s each on 8 vCPUs (AMD EPYC, Intel Xeon).", "r²SCAN+rVV10 single point of a molecule in the DFT code, with a search for lower electronic states, 2 runs (3 to 14 atoms): 32 to 36 s each on 8 vCPUs (AMD EPYC, Intel Xeon).", "search for a layer's weakest molecule with the learned potential PET-MAD and D3(BJ) (210 atoms): 71 s on 16 vCPUs (AMD EPYC).", "r²SCAN+rVV10 relaxation, with the learned potential PET-MAD choosing the steps (187 atoms): 1,196 s on 32 vCPUs (Intel Xeon).", "rev-vdW-DF2 single point, with a search for lower electronic states, 8 runs (132 to 198 atoms): 573 to 9,547 s each on 16 vCPUs (AMD EPYC, Intel Xeon).", "optB88-vdW single point, with a search for lower electronic states, 8 runs (132 to 198 atoms): 765 to 5,913 s each on 16 vCPUs (AMD EPYC, Intel Xeon).", "RPBE single point, with a search for lower electronic states, 8 runs (132 to 198 atoms): 624 to 2,629 s each on 16 vCPUs (AMD EPYC, Intel Xeon).", "rev-vdW-DF2 single point of a molecule in the DFT code, with a search for lower electronic states, 2 runs (3 to 14 atoms): 19 to 49 s each on 8 vCPUs (AMD EPYC, Intel Xeon).", "optB88-vdW single point of a molecule in the DFT code, with a search for lower electronic states, 2 runs (3 to 14 atoms): 19 to 20 s each on 8 vCPUs (AMD EPYC, Intel Xeon).", "RPBE single point of a molecule in the DFT code, with a search for lower electronic states, 2 runs (3 to 14 atoms): 12 to 21 s each on 8 vCPUs (Intel Xeon)."]}